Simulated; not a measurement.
{"formula": "Cu2GaSe2S", "space_group": "Cc", "property": "electric field gradients and quadrupole couplings", "method": {"name": "r²SCAN", "program": "dft", "known_error": "In our tests on 74 crystals, 83 quadrupole couplings of various elements lay typically 10% from the measured ones, and within 25% four times in five, though small ones can be far off."}, "notes": ["The gradients are for atoms at rest. Vzz is the tensor's principal value of largest size. A coupling is the size of eQVzz/h, for the isotope's tabulated quadrupole moment Q (Stone, IAEA, INDC(NDS)-0833, 2021). A site's number counts its element's sites in the structure's order."], "caution": "Some of these results are doubtful; see the notes after them.", "structure": {"cell": {"a": 6.688, "b": 11.626, "c": 6.607, "beta": 109.55}, "sites": [["Cu", "4a", 0, 0.0838, 0], ["Cu", "4a", 0.0161, 0.2591, 0.4996], ["Ga", "4a", 0.0078, 0.4185, 0.0014], ["Se", "4a", 0.1273, 0.0846, 0.38], ["Se", "4a", 0.1378, 0.2485, 0.8799], ["S", "4a", 0.1364, 0.4192, 0.3771]], "relaxed_in": "r²SCAN", "starting_structure": "a calculated one from the Open Quantum Materials Database"}, "values": {"sites": {"Cu1": {"Vzz_1e21_V_per_m2": -2.01, "asymmetry": 0.48, "Vzz_axis": "towards a neighbouring S", "isotope": "63Cu", "quadrupole_coupling_size_MHz": 10.7, "highest_NQR_line_MHz": 5.54}, "Cu2": {"Vzz_1e21_V_per_m2": -1.9, "asymmetry": 0.68, "Vzz_axis": "towards a neighbouring S", "isotope": "63Cu", "quadrupole_coupling_size_MHz": 10.1, "highest_NQR_line_MHz": 5.43}, "Ga": {"Vzz_1e21_V_per_m2": -2.17, "asymmetry": 0.76, "isotope": "69Ga", "quadrupole_coupling_size_MHz": 8.99, "highest_NQR_line_MHz": 4.91}, "Se1": {"Vzz_1e21_V_per_m2": 12.7, "asymmetry": 0.36}, "Se2": {"Vzz_1e21_V_per_m2": 12.4, "asymmetry": 0.28}, "S": {"Vzz_1e21_V_per_m2": -6.23, "asymmetry": 0.88, "isotope": "33S", "quadrupole_coupling_size_MHz": 10.5, "highest_NQR_line_MHz": 5.86}}}, "ground_state": {"method": "r²SCAN", "program": "dft", "energy_above_hull_meV_per_atom": 7, "magnetic_order": "none"}, "notes_on_the_results": {"notes": ["By Löwdin's projections, Cu1's d orbitals hold 9.70 electrons, and dxy + dx²−y² − (dxz + dyz)/2 − dz² is −0.04, with z along the axis of Vzz; Cu2's d orbitals hold 9.71 electrons, and dxy + dx²−y² − (dxz + dyz)/2 − dz² is −0.01, with z along the axis of Vzz. These counts move charge from anions to cations, so they compare only between sites with like neighbours, and to about 0.03 electron. A positive imbalance makes Vzz more positive, but uneven p orbitals, which aren't counted, often outweigh it.", "At Ga, Se1, Se2 and S, a coarser mesh of k-points may change the gradient by up to a quarter, or by 0.04 × 10²¹ V/m² where it is small.", "Where the asymmetry is near 1, Vzz's sign and axis say little.", "The remaining notes are on the crystal's structure and ground state.", "Another structure of this formula, one from OQMD in space group Cc too but with its atoms arranged differently, lies 7 meV per atom below the crystal."]}, "run_times": {"this_property": ["r²SCAN single point with electric field gradients, 2 runs (12 atoms): 25 s (420 k-points) and 67 s (900 k-points) on 16 vCPUs (AMD EPYC).", "r²SCAN single point (12 atoms, 420 k-points): 40 s on 16 vCPUs (AMD EPYC).", "Together these used 35 vCPU-minutes."]}}